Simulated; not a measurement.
{"formula": "AgSi2BO6", "space_group": "C2/c", "property": "refractive index and optical absorption", "method": {"name": "r²SCAN by independent particles, moved to HSE06's gap, without excitons, local fields, phonons or spin–orbit coupling", "program": "dft", "known_error": "In our tests on 54 crystals with direct gaps over 1.2 eV, it missed the refractive index measured below the gap by 3% on average, while Abbe numbers were about a quarter too high, and absorption near the edge was often only half the measured."}, "notes": ["The remaining notes are on the crystal's structure and ground state.", "r²SCAN puts Cu's and Ag's filled d levels too high, so such a compound's gap is typically 0.8 to 1.5 eV too narrow, and can close."], "values": {"refractive_index_at_long_wavelengths": 1.65, "electronic_permittivity": 2.71, "refractive_index_at_589_nm": 1.66, "refractive_index_at_589_nm_by_polarisation": {"along b": 1.65, "along a": 1.65, "perpendicular to the ab plane": 1.67}, "birefringence_at_long_wavelengths": 0.017, "birefringence_at_589_nm": 0.017, "abbe_number": 70, "onset_of_direct_absorption_at_1_per_μm_eV": 5.46, "onset_above_band_gap_eV": 0.9, "onset_of_direct_absorption_at_10_per_μm_eV": 7.74, "direct_absorption_at_589_nm_per_μm": 0, "efficiency_of_an_ideal_solar_cell_0.5_μm_thick_by_direct_absorption_percent": 0.0}, "structure": {"cell": {"a": 9.721, "b": 10.216, "c": 5.421, "beta": 119.3}, "sites": [["Ag", "4e", 0, 0.1242, 0.25], ["Si", "8f", 0.204, 0.4157, 0.1004], ["B", "4e", 0, 0.7824, 0.25], ["O", "8f", 0.0841, 0.2939, 0.0065], ["O", "8f", 0.1122, 0.1304, 0.7161], ["O", "8f", 0.1766, 0.4944, 0.8195]], "relaxed_in": "r²SCAN", "starting_structure": "a calculated one from the Alexandria database"}, "ground_state": {"method": "r²SCAN", "program": "dft", "energy_above_hull_meV_per_atom": 37, "magnetic_order": "none"}, "notes_on_the_results": {"notes": ["Every transition is moved up by 1.36 eV, which makes the least direct gap 4.86 eV, as in HSE06. The band gap in HSE06 is 4.55 eV, and without phonons nothing is absorbed between the two.", "The transition across r²SCAN's least direct gap, at Γ, is weak: its Kane energy 2|p|²/m is 0.04 eV, as a mean over polarisations. The first transition at that point whose mean Kane energy is 1 eV or more lies 2.96 eV higher.", "Direct absorption that is under 1 per μm, but can still matter in a thick piece, begins at the least direct gap of 4.86 eV.", "Some polarisation reaches 1 per μm at 5.05 eV, and at 6.85 eV all of them do, a spread of 1.80 eV. The first polarisation lies along b and the last nearly perpendicular to the ab plane, 90° apart. In between, the strongest absorption falls back to 1.8 per μm, at 6.12 eV.", "Up to 12 eV, the mean ε₂, smoothed, has peaks of 2.2 at 9.3 eV and 2.4 at 11.5 eV.", "The onsets share the error of HSE06's gap. In our tests on crystals other than halides to which it gave 4 to 6 eV, HSE06 missed 14 measured band gaps by 0.4 eV on average, nearly always too narrow, and 28 edges of absorption by as much, either way."]}, "run_times": {"this_property": ["HSE06 single point with band energies (20 atoms, 24 k-points, bands at 3 k-points): 13 s on 16 vCPUs (AMD EPYC).", "r²SCAN single point with independent-particle optics, 2 runs (20 atoms, 75 k-points): 20 s (1 k-point for the optics, 30 empty bands) and 7.2 min (54 empty bands) on 4 vCPUs (AMD EPYC).", "Together these used 34 vCPU-minutes."]}}